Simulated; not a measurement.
{"formula": "SrGaAlS4", "space_group": "P4/nbm", "property": "point defect", "of": {"defect": "Si on Al's site"}, "method": {"name": "r²SCAN supercell at one k-point, searched from several starting structures in PBEsol, corrected for its size, and set against HSE06's band edges", "program": "VASP 6.6.1, with our DFT code for the band edges and the permittivity, and pydefect 0.10.1 for the correction"}, "notes": ["Charges from +1 to −1 were calculated, in a supercell of 56 atoms whose images lie 11.9 Å apart. There, at one mean-value k-point, away from Γ, VASP relaxed ten defect structures with PBEsol, and then, with r²SCAN, the best at each charge that the defect held. A relaxation stops, often at its first step in the second functional, once it is predicted to gain under 4 meV more in the first or 8 meV in the second, and that gain is counted. One that runs out of steps may have up to 50 meV left. The size correction (after Kumagai and Oba) uses a static permittivity of 7.9 to 9.5 by axis.", "The remaining notes are on the crystal's structure and ground state.", "The gap in r²SCAN is typically 20 to 30% too narrow, by our tests."], "caution": "Some of these results are doubtful; see the notes after them.", "values": {"host_band_gap_eV": 3.74, "stable_charges": [1, 0], "further_charges_may_be_stable": true, "transition_levels": [{"charges": "+1/0", "above_valence_band_eV": null, "below_conduction_band_eV": null}], "formation_energy_with_fermi_level_at_valence_band_top_eV": {"+1": -2.19, "0": null, "-1": 4.74}, "formation_energy_with_fermi_level_in_mid_gap_eV": -0.32, "growth_for_these_energies": {"favours_the_defect": "most", "chemical_potentials_from_elements_at_0_K_eV": {"Si": 0.0, "Al": -1.62}, "in_equilibrium_with": ["the phases into which the crystal would decompose, in its place", "elemental Si", "solid SrAl₂S₄ from the Materials Project", "solid SrSi₂S₅ from our own calculations", "solid Sr₂SiS₄ from the Materials Project"]}, "unpaired_electrons": {"+1": 0, "0": 1}}, "structure": {"origin_choice": 2, "cell": {"a": 7.487, "c": 5.948}, "sites": [["Sr", "2a", 0.25, 0.25, 0], ["Ga", "2d", 0.75, 0.25, 0.5], ["Al", "2c", 0.75, 0.25, 0], ["S", "8m", 0.0873, 0.9127, 0.2445]], "relaxed_in": "r²SCAN", "starting_structure": "a calculated one, made by putting other elements into a structure from the Materials Project or the Crystallography Open Database and relaxing it with the learned potential PET-OMat"}, "ground_state": {"method": "r²SCAN", "program": "our DFT code", "energy_above_hull_meV_per_atom": 21, "magnetic_order": "none"}, "notes_on_the_results": {"notes": ["Aligned by the mean electrostatic potential, HSE06's valence-band top lies 0.42 eV below r²SCAN's, and its conduction-band bottom 0.22 eV above r²SCAN's, whose gap is 3.11 eV with the supercell's settings. Unless it is said below, a deep level stays put while those edges move, so its depth changes by that edge's shift.", "It isn't known whether the defect can turn negative.", "At a charge of +1, it has 4 S at 2.14 Å, where Al had 4 S at 2.25 Å. At a charge of 0 the defect has the localised electron. 41% of its orbital is on one Ga, with 41% in all on four S nearby. The Ga's 4 bonds to S, of 2.27 to 2.33 Å, lengthen by between 0.14 and 0.17 Å.", "These energies put the crystal 21 meV per atom above its competing phases of other formulas, which is within the functional's error, so it is taken as level with them, which narrows the chemical potentials' range or fixes them.", "The following capture's numbers are only for information, and aren't settled, since the energy of one of its two charges isn't. At a charge of 0 the defect can capture a hole from the valence-band top, which frees 3.07 eV. The atoms then move, by 2.9 amu^½ Å in mass-weighted distance, and give 0.79 eV to phonons, so the emission peaks at 2.28 eV. Of that relaxation, 0.20 eV is the correction for the cell's size, mostly for the ions' polarisation beyond it. The motion and its forces are only those within the cell. By the forces that set off that motion, the phonons' mean energy is 34 meV, and so the Huang–Rhys factor is 23. That makes the band 0.38 eV wide at half its height in the cold, and 0.51 eV at 300 K. The two states' parabolas cross 1.7 eV up, which is the classical barrier to capture without light. Any error in HSE06's gap passes into these energies.", "At a charge of 0 the electron is loosely trapped. In our tests such ones came out up to 1.1 eV deeper than in HSE06, so that charge's energy and levels aren't settled.", "These numbers aren't settled, and are only for information. With the Fermi level at the valence-band top, the formation energy came out at 0.87 eV at a charge of 0. A localised carrier's energy is from an orbital of the distorted cell without it, and moves with its band edge from r²SCAN to HSE06. Counted from the valence-band top, the runs put the level (+1/0) at 3.07 eV.", "With the Fermi level less than 2.19 eV above the valence-band top its energy is below zero, so it would form until it had pushed the Fermi level back.", "Only the nearest neighbours are listed, so longer bonds may be left out. HSE06 often makes so wide a gap too narrow, by a few tenths of an eV or, in the widest, by over 2 eV, so levels may lie further from one edge or both than is given, and one just inside the true gap may be missed. The edges' error also passes into the formation energies of charged states, and of those with a shallow or localised carrier."], "on_the_method": {"known_error": "Twenty donors' levels were 0.15 eV from measured ones on average, but the seven deeper than 0.1 eV were 0.4 off and the worst 1.4; formation energies were 0.5 eV off for Schottky and Frenkel pairs, nearly all in halides, and a like calculation of neutral oxygen vacancies was 0.8 eV off."}}, "run_times": {"this_property": ["Our DFT code, r²SCAN single point (14 atoms, 36 k-points): 10 s on 4 vCPUs (AMD EPYC).", "Our DFT code, HSE06 single point with band energies (14 atoms, 16 k-points, bands at 2 k-points): 41 s on 16 vCPUs (AMD EPYC).", "Our DFT code, r²SCAN single point with band energies (14 atoms, 54 k-points, bands at 4 k-points): 9 s on 4 vCPUs (AMD EPYC).", "Our DFT code, r²SCAN DFPT Γ-point phonons, permittivity and Born charges with their ground state (14 atoms, 36 k-points, further k-points of its own for the field's response): 23 s on 16 vCPUs (AMD EPYC).", "pydefect, finite-size charge corrections, 13 runs: 2 s each on 4 vCPUs (Intel Xeon), summing to 26 s.", "Its runs, timed or not, include those on the perfect crystal, and any on an element, but not those behind its hull of competing phases."]}}